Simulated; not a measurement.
{"formula": "La10Ge4N3", "space_group": "I4/mmm", "property": "orbital make-up of the electronic states", "method": {"name": "r²SCAN, with Löwdin's projections of the states", "program": "our DFT code", "known_error": "In our tests on 61 crystals, our DFT code and VASP agreed within 0.05 eV on a centre and 1 point on a share nine times in ten, but another choice of orbitals often changes a share by 10 to 60% of itself, and typically moves a centre by 0.1 eV, or by 0.3 for an early metal's d and 0.7 for a metal's p."}, "notes": ["Our DFT code projects the states on free atoms' orbitals, made orthogonal by Löwdin's method, and our own script averages over energy, so counts and shares are approximate.", "A shell's centre is the mean energy of the middle 80% of its filled states, over all its element's atoms, and its marks are the means around their 10% and 90% points. Its count includes its share of the bonds, so a formally empty shell has one too.", "What a shell has below the lowest energy that is counted, as in the 2s bands of N, O and F, is left out, so its count can be short.", "Energies are from the Fermi level, and states are counted down to −12 eV, or −17 for Ge 4s. A shell may have gaps between its marks, so its centre is a mean and needn't be a level. Weight in a distant band can pull a mark far out, and the centre too.", "Densities of states are of both spins, and are converged to about 5%, except beside narrow peaks and in dips. Those at the Fermi level are averaged over about 0.1 eV, so beside a steep edge they take in its tail.", "The rest of the states lies in shells that aren't named, such as most elements' outer s, or in no orbital, as between the atoms. Most metals' empty p shells aren't projected on, so their neighbours' counts and shares take in part of that weight.", "The d shell of La is wide enough to take in part of the neighbours' states, so its weight in the filled states and at the Fermi level can be too high.", "The f shell of La is empty in the free atom, so its count is mixed in from other states, and its weight in the filled states and at the Fermi level depends much on the projection."], "structure": {"cell": {"a": 5, "c": 35.714}, "sites": [["La", "4c", 0, 0.5, 0], ["La", "4e", 0, 0, 0.0698], ["La", "4e", 0, 0, 0.2156], ["La", "8g", 0, 0.5, 0.14], ["Ge", "4e", 0, 0, 0.3027], ["Ge", "4e", 0, 0, 0.4312], ["N", "2a", 0, 0, 0], ["N", "4e", 0, 0, 0.1451]], "relaxed_in": "r²SCAN", "starting_structure": "a calculated one from the Alexandria database"}, "values": {"filled_shells": {"La 5d": {"electrons_per_atom": 1.8, "centre_eV": -2.14, "lower_mark_eV": -5.4, "upper_mark_eV": -0.3}, "La 4f": {"electrons_per_atom": 0.2, "centre_eV": -1.97, "lower_mark_eV": -3.9, "upper_mark_eV": -0.2}, "Ge 4s": {"electrons_per_atom": 1.4, "centre_eV": -7.98, "lower_mark_eV": -8.2, "upper_mark_eV": -7.6}, "Ge 4p": {"electrons_per_atom": 3.1, "centre_eV": -1.84, "lower_mark_eV": -2.6, "upper_mark_eV": -1.1}, "N 2p": {"electrons_per_atom": 3.8, "centre_eV": -3.37, "lower_mark_eV": -4.4, "upper_mark_eV": -2.3}}, "states_at_the_fermi_level_per_eV_per_atom": 0.6, "mean_states_per_eV_per_atom_in_ranges_from_the_fermi_level": {"−1.5 to 0 eV": 0.43, "−0.3 to 0 eV": 0.48, "0 to 0.3 eV": 0.7, "0 to 1.5 eV": 1.12}, "shares_at_the_fermi_level_percent": {"La 5d": 74, "La 4f": 12, "Ge 4p": 8, "N 2p": 2, "the rest": 4}, "states_at_the_fermi_level_per_eV_per_atom_of_its_element": {"La 5d": 0.75, "La 4f": 0.12, "Ge 4s": 0.01, "Ge 4p": 0.21, "N 2p": 0.062}}, "ground_state": {"method": "r²SCAN", "program": "our DFT code", "energy_above_hull_meV_per_atom": 43, "magnetic_order": "none"}, "notes_on_the_results": {"notes": ["Within 1.5 eV of the Fermi level the density of states, per eV and atom and averaged over about 0.1 eV, is highest (1.96) at the upper end of that range. Within 1.5 eV of the Fermi level it is lowest (0.10) at −0.85 eV."]}, "run_times": {"this_property": ["Our DFT code, r²SCAN single point with density of states (17 atoms, 7×7×7 k-mesh, 13×13×13 k-mesh for the density of states): 89 s on 16 vCPUs (AMD EPYC)."]}}